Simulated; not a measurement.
{"formula": "Cs3Na2I5", "space_group": "Immm", "property": "Bader charges", "method": {"name": "r²SCAN+rVV10, with Bader's analysis of the density", "program": "our DFT code", "known_error": "In our tests on over 100 crystals, our DFT code's and VASP's mean charges of an element differed by 0.01 e in the median, and by about 0.3 e at most, in perchlorates, where our DFT code's match a calculation with all the electrons."}, "notes": ["A Bader charge is not an oxidation state: in a salt it's usually smaller, and in an alloy it also counts how the atoms share the space.", "Our own script averages the atoms' charges, and gives any maximum of the density on a bond between two like atoms of a non-metal or metalloid to those atoms.", "The values leave out spin–orbit coupling.", "The remaining notes are on the crystal's structure and ground state.", "The gap of a halide in r²SCAN+rVV10 is typically 25 to 35% too narrow, by our tests.", "With spin–orbit coupling a gap in r²SCAN+rVV10 is usually too narrow, so it needn't be nearer the real one than the gap without."], "structure": {"cell": {"a": 4.668, "b": 6.363, "c": 29.226}, "sites": [["Cs", "2a", 0, 0, 0], ["Cs", "4j", 0.5, 0, 0.3901], ["Na", "4j", 0.5, 0, 0.2139], ["I", "2c", 0.5, 0.5, 0], ["I", "4i", 0, 0, 0.2838], ["I", "4j", 0.5, 0, 0.1085]], "relaxed_in": "r²SCAN+rVV10", "starting_structure": "a calculated one, made by putting other elements into a structure from the Materials Project or the Crystallography Open Database and relaxing it with the learned potential PET-OMat"}, "values": {"mean_charges_e": {"Cs": 0.81, "Na": 0.86, "I": -0.83}, "mean_basin_volumes_Å3": {"Cs": 39.9, "Na": 10.8, "I": 57.3}}, "ground_state": {"method": "r²SCAN+rVV10", "program": "our DFT code", "energy_above_hull_meV_per_atom": 23, "magnetic_order": "none"}, "run_times": {"this_property": ["Our DFT code, r²SCAN+rVV10 single point with Bader charges (10 atoms, 96 k-points): 31 s on 4 vCPUs (Intel Xeon)."]}}